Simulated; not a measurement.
{"conductor": "Al (fcc)", "space_group": "Fm-3m (225)", "shape": "a free-standing (100) film", "atoms_in_the_bare_cut's_repeat": "Al2", "nominal_thickness_nm_at_r²SCAN's_lattice": 0.4, "series": ["The (100) films of Al (fcc)"], "about": "The ballistic conductance counts the channels that are open along the current, with the atoms at rest. It's the most that this perfect periodic structure could pass, with ideal contacts, and isn't a resistivity: a real line conducts far less once it's longer than a mean free path, and roughness can scatter its surface's states most.", "method": "Plane-wave PAW DFT in VASP, in r²SCAN, PBEsol and RPBE, at 450 eV, with the datasets Al, about 15 Å of vacuum and no dipole correction. The structure is r²SCAN's, and in PBEsol and RPBE it's scaled evenly to that method's own bulk volume, without being relaxed again. The self-consistent run, which gives the work function, has a Gaussian smearing of 0.06 eV, and k-points that span 160 Å or more. In its fixed potential we took the bands and their slopes at 325 k-points in r²SCAN, on a mesh that is 2 times as fine near the Fermi level. Our own script then continued each level linearly across its cell of that mesh, found the chemical potential at 300 K, and averaged the number of open channels over the electrons' energies. The bulk's values are calculated likewise, along the same direction. The nominal thickness is that of a layer that holds the conductor's atoms at the bulk's mean volume for an atom. The excess energy is at 0 K, over as much of the bulk crystal as its atoms make. 1 fΩ m² is 10⁻¹⁵ Ω m², and one quantum is 77.5 µS.", "structure_found_by": "It's a flat cut through the crystal. It keeps r²SCAN's bulk lattice along its plane, in the shortest repeat. PBEsol relaxed all its atoms, both as cut and from a shaken start with no symmetry. The shaken one ended no lower, to within 3 meV, so r²SCAN then relaxed the other. Longer repeats and other packings weren't searched, so it needn't be the lowest form, and a real film might reconstruct or break up. r²SCAN's relaxation has 0.1 eV of smearing, and k-points that span 40 Å or more. With those it also tried a start with parallel moments and one with mixed signs. No moment of 0.1 μB stayed that lowers the cell by 3 meV, so the final runs start with no spin.", "tests": "Our sums gave free electrons' exact conductance within 1% in one, two and three dimensions, but they can miscount at a node or a small gap, usually upwards, unless the mesh there is very fine. Several metals' bulk conductances are within about 1% of those that a second code, our DFT code, gave by another method, and CoSi's and CuAl2's within 3%. A finer mesh moved most tested bulks' by at most about 1%. In seven films, of Cu, Ru, Mo, NiAl, MoP, CoSi and NbAs, a cutoff of 600 eV, 5 Å more vacuum, denser k-points or a finer mesh for the bands moved r²SCAN's conductance by at most 1.1%, its excess energy by 0.4% and its work function by 0.03 eV (0.7%). ", "lab_check": "The conductance hasn't been checked against measurements. The work functions missed our check, on 24 clean faces of ten elements, in films of 1.5 nm or more, against Derry, Kern and Worth's recommended values (as arXiv:1902.07811 quotes them). On average r²SCAN's were 0.28 eV (5.9%) off, PBEsol's 0.20 eV (4.2%) and RPBE's 0.41 eV (8.7%), mostly too low, where our mark was 5%. Their changes between faces were 38 to 43% off, against a mark of 35%, though about 89% had the right sign.", "results": {"r²SCAN": {"ballistic_conductance_along": {"[011]": {"in_quanta_of_2e2_over_h_per_nm_of_width": 8.59, "per_area_of_the_cross_section_per_fOhm_m2": 1.67, "the_bulk's_per_fOhm_m2": 1.37, "over_the_bulk's": 1.22, "quanta_with_the_chemical_potential_shifted_by_eV": {"-0.2": 8.56, "-0.1": 8.59, "+0.1": 8.66, "+0.2": 8.67}, "conductivity_over_the_bulk's_if_all_states_had_one_lifetime": 1.1}, "[001]": {"in_quanta_of_2e2_over_h_per_nm_of_width": 9.1, "per_area_of_the_cross_section_per_fOhm_m2": 1.77, "the_bulk's_per_fOhm_m2": 1.48, "over_the_bulk's": 1.2, "quanta_with_the_chemical_potential_shifted_by_eV": {"-0.2": 9.08, "-0.1": 9.1, "+0.1": 9.12, "+0.2": 9.14}, "conductivity_over_the_bulk's_if_all_states_had_one_lifetime": 1.1}}, "density_of_states_at_the_chemical_potential_per_eV_and_atom_of_the_conductor": 0.464, "the_bulk's_density_of_states": 0.375, "work_function_eV": 4.53, "excess_energy_eV_per_atom": 0.566, "excess_energy_per_nominal_surface_J_m2": 1.14}, "PBEsol": {"lengths_scaled_by": 1.0072, "ballistic_conductance_along": {"[011]": {"in_quanta_of_2e2_over_h_per_nm_of_width": 8.49, "per_area_of_the_cross_section_per_fOhm_m2": 1.64, "the_bulk's_per_fOhm_m2": 1.46, "over_the_bulk's": 1.12, "quanta_with_the_chemical_potential_shifted_by_eV": {"-0.2": 8.32, "-0.1": 8.41, "+0.1": 8.61, "+0.2": 9.29}, "conductivity_over_the_bulk's_if_all_states_had_one_lifetime": 0.977}, "[001]": {"in_quanta_of_2e2_over_h_per_nm_of_width": 8.94, "per_area_of_the_cross_section_per_fOhm_m2": 1.72, "the_bulk's_per_fOhm_m2": 1.55, "over_the_bulk's": 1.11, "quanta_with_the_chemical_potential_shifted_by_eV": {"-0.2": 8.79, "-0.1": 8.83, "+0.1": 8.99, "+0.2": 9.59}, "conductivity_over_the_bulk's_if_all_states_had_one_lifetime": 0.977}}, "density_of_states_at_the_chemical_potential_per_eV_and_atom_of_the_conductor": 0.514, "the_bulk's_density_of_states": 0.405, "work_function_eV": 4.48, "excess_energy_eV_per_atom": 0.58, "excess_energy_per_nominal_surface_J_m2": 1.15}, "RPBE": {"lengths_scaled_by": 1.0187, "ballistic_conductance_along": {"[011]": {"in_quanta_of_2e2_over_h_per_nm_of_width": 8.44, "per_area_of_the_cross_section_per_fOhm_m2": 1.61, "the_bulk's_per_fOhm_m2": 1.44, "over_the_bulk's": 1.12, "quanta_with_the_chemical_potential_shifted_by_eV": {"-0.2": 8.15, "-0.1": 8.17, "+0.1": 8.75, "+0.2": 9.29}, "conductivity_over_the_bulk's_if_all_states_had_one_lifetime": 0.976}, "[001]": {"in_quanta_of_2e2_over_h_per_nm_of_width": 8.91, "per_area_of_the_cross_section_per_fOhm_m2": 1.7, "the_bulk's_per_fOhm_m2": 1.53, "over_the_bulk's": 1.11, "quanta_with_the_chemical_potential_shifted_by_eV": {"-0.2": 8.54, "-0.1": 8.55, "+0.1": 9.17, "+0.2": 9.61}, "conductivity_over_the_bulk's_if_all_states_had_one_lifetime": 0.976}}, "density_of_states_at_the_chemical_potential_per_eV_and_atom_of_the_conductor": 0.516, "the_bulk's_density_of_states": 0.411, "work_function_eV": 4.36, "excess_energy_eV_per_atom": 0.478, "excess_energy_per_nominal_surface_J_m2": 0.93}}, "agreement_on_the_conductance_per_area": {"[011]": {"range_across_methods_as_percent_of_their_mean": 4, "it_is": "above the bulk's in every method"}, "[001]": {"range_across_methods_as_percent_of_their_mean": 4, "it_is": "above the bulk's in every method"}}, "inside_the_film": {"about": "In r²SCAN. The shares of the conductance along [011] weigh each state by its projections on the atoms' spheres, which favour d orbitals.", "layers": 2, "spacings_of_the_top_layers_in_the_bulk_and_here_A": [[1.994, 2.048]], "percent_of_the_conductance_by_layer_from_the_top": [["Al", 50.0], ["Al", 50.0]]}, "structure_in_r²SCAN": {"repeat_A": [[2.8202, 0.0, 0.0], [0.0, 2.8202, 0.0]], "currents'_directions": {"[011]": [1.0, 0.0, 0.0], "[001]": [0.707, 0.707, 0.0]}, "atoms_A": [["Al", 1.41, 1.41, 7.476], ["Al", 0.0, 0.0, 9.524]]}, "run_times": ["r²SCAN relaxation of a bulk crystal, in VASP, 2 runs (1 atoms): 12 to 28 s each on 16 vCPUs (AMD EPYC).", "r²SCAN bands of a bulk crystal, in VASP (1 atoms): 173 s on 16 vCPUs (AMD EPYC).", "PBEsol relaxation of a bulk crystal, in VASP, 2 runs (1 atoms): 6 to 7 s each on 16 vCPUs (AMD EPYC).", "PBEsol bands of a bulk crystal, in VASP (1 atoms): 65 s on 16 vCPUs (AMD EPYC).", "RPBE relaxation of a bulk crystal, in VASP, 2 runs (1 atoms): 6 to 8 s each on 16 vCPUs (AMD EPYC).", "RPBE bands of a bulk crystal, in VASP (1 atoms): 56 s on 16 vCPUs (AMD EPYC).", "PBEsol relaxation of a film, in VASP, 2 runs (2 atoms): 12 to 32 s each on 16 vCPUs (AMD EPYC).", "r²SCAN relaxation of a film, in VASP (2 atoms): 39 s on 16 vCPUs (Intel Xeon).", "r²SCAN single point of a film, in VASP, 2 runs (2 atoms): 48 to 60 s each on 16 vCPUs (AMD EPYC, Intel Xeon).", "r²SCAN bands of a film, in VASP (2 atoms): 258 s on 16 vCPUs (AMD EPYC).", "r²SCAN single point of a bulk crystal, in VASP (1 atoms): 830 s on 16 vCPUs (AMD EPYC).", "PBEsol bands of a film, in VASP (2 atoms): 106 s on 16 vCPUs (AMD EPYC).", "PBEsol single point of a bulk crystal, in VASP (1 atoms): 238 s on 16 vCPUs (Intel Xeon).", "RPBE bands of a film, in VASP (2 atoms): 132 s on 16 vCPUs (AMD EPYC).", "RPBE single point of a bulk crystal, in VASP (1 atoms): 237 s on 16 vCPUs (AMD EPYC)."]}